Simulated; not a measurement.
{"formula": "Ba2AgTe", "space_group": "Cmcm", "property": "electric field gradients and quadrupole couplings", "method": {"name": "r²SCAN+rVV10", "program": "dft", "known_error": "In our tests on 74 crystals, 83 quadrupole couplings of various elements lay typically 10% from the measured ones, and within 25% four times in five, though small ones can be far off."}, "notes": ["The gradients are for atoms at rest. Vzz is the tensor's principal value of largest size. A coupling is the size of eQVzz/h, for the isotope's tabulated quadrupole moment Q (Stone, IAEA, INDC(NDS)-0833, 2021). A site's number counts its element's sites in the structure's order.", "Spin–orbit coupling is left out, which can move the gradients at and beside Te. In our tests it moved some heavy elements' by next to nothing, and Bi's in Bi₂Se₃ by over half."], "caution": "Some of these results are doubtful; see the notes after them.", "values": {"sites": {"Ba1": {"Vzz_1e21_V_per_m2": 2.21, "asymmetry": 0.67, "Vzz_axis": "along c", "isotope": "137Ba", "quadrupole_coupling_size_MHz": 12.6, "highest_NQR_line_MHz": 6.77}, "Ba2": {"Vzz_1e21_V_per_m2": 5.89, "asymmetry": 0.15, "Vzz_axis": "along b (towards a neighbouring Te)", "isotope": "137Ba", "quadrupole_coupling_size_MHz": 33.6, "highest_NQR_line_MHz": 16.9}, "Ag": {"Vzz_1e21_V_per_m2": 5.42, "asymmetry": 0.78}, "Te": {"Vzz_1e21_V_per_m2": 0.66, "asymmetry": 0.41}}}, "structure": {"cell": {"a": 4.818, "b": 26.871, "c": 4.968}, "sites": [["Ba", "4c", 0, 0.0611, 0.25], ["Ba", "4c", 0, 0.3177, 0.25], ["Ag", "4c", 0, 0.47, 0.25], ["Te", "4c", 0, 0.1887, 0.25]], "relaxed_in": "r²SCAN+rVV10", "starting_structure": "a calculated one from the Alexandria database"}, "ground_state": {"method": "r²SCAN+rVV10", "program": "dft", "energy_above_hull_meV_per_atom": 66, "magnetic_order": "none"}, "notes_on_the_results": {"notes": ["At Ag and Te, a coarser mesh of k-points may change the gradient by up to a quarter, or by 0.04 × 10²¹ V/m² where it is small."]}, "run_times": {"this_property": ["r²SCAN+rVV10 single point with electric field gradients, 2 runs (8 atoms): 20 s (640 k-points) and 27 s (1,512 k-points) on 16 vCPUs (AMD EPYC)."]}}